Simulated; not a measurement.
{"formula": "Na4Ti5O12", "space_group": "C2/m", "property": "Seebeck coefficient against doping and temperature", "of": {"carriers": "holes"}, "method": {"name": "Boltzmann equation at a constant relaxation time, on HSE06's bands with spin–orbit coupling, as our own script fitted them to its levels and r²SCAN's", "program": "The DFT code and BoltzTraP2 26.3.1", "known_error": "In our only tests with gaps over 1 eV in r²SCAN, on three oxides and TiCoSb, whose gaps reach 2.2 eV, it fell short of all 14 measured coefficients, typically by a third. Our checks add no k-points between the lines that a note describes, so a value can occasionally be off by several times what they show, above all where many bands cross near an edge, as in a supercell."}, "notes": ["Each mass is that of one parabolic band with as many holes and the same conductivity or Seebeck coefficient.", "The values without an axis are for grains of all orientations side by side. In so low a symmetry the axes are the conductivity's principal ones, which are found anew at each doping and temperature.", "While one sign of carrier conducts, the coefficient depends on how the relaxation time changes with energy, and not on its length. The second set of values has scattering in proportion to the density of states, which in doped crystals missed measurements by more, nearly always falling short, and sometimes had the wrong sign.", "Doping only moves the Fermi level in the static crystal's bands, which is crude at 10²¹ per cm³. Phonon drag and polarons are left out, and whether the crystal can be so doped or so heated isn't calculated.", "The remaining notes are on the crystal's structure and ground state.", "In a wide-gap oxide of Ti, V, Nb, Ta, Mo or W, the gap in r²SCAN is typically 0 to 15% below the measured edge of absorption, by our tests."], "caution": "Some of these results are doubtful; see the notes after them.", "values": {"net_doping_per_cm3": [1e+18, 1e+19, 1e+20, 1e+21], "seebeck_coefficient_microvolt_per_K": {"300 K": [716, 518, 320, 124], "600 K": [787, 589, 391, 198], "900 K": [846, 648, 450, 258]}, "seebeck_coefficient_with_scattering_by_density_of_states_microvolt_per_K": {"300 K": [692, 493, 297, 109], "600 K": [756, 558, 360, 164], "900 K": [806, 608, 410, 216]}, "seebeck_coefficient_by_axis_microvolt_per_K": {"best conducting": {"300 K": [710, 512, 314, 112], "600 K": [760, 561, 362, 163], "900 K": [800, 601, 403, 206]}, "second": {"300 K": [730, 532, 335, 151], "600 K": [838, 640, 442, 254], "900 K": [905, 707, 509, 315]}, "third": {"300 K": [724, 526, 327, 127], "600 K": [789, 590, 392, 198], "900 K": [831, 632, 434, 238]}}, "conductivity_over_relaxation_time_1e18_per_ohm_m_s": {"300 K": [0.0079, 0.079, 0.78, 6.8], "600 K": [0.0056, 0.056, 0.56, 5.1], "900 K": [0.0045, 0.045, 0.45, 4.3]}, "conductivity_over_relaxation_time_by_axis_1e18_per_ohm_m_s": {"best conducting": {"300 K": [0.016, 0.16, 1.5, 13], "600 K": [0.0099, 0.099, 0.98, 8.4], "900 K": [0.0067, 0.067, 0.66, 5.9]}, "second": {"300 K": [0.0059, 0.059, 0.58, 5.3], "600 K": [0.0054, 0.054, 0.54, 5.3], "900 K": [0.0057, 0.057, 0.57, 5.7]}, "third": {"300 K": [0.0021, 0.021, 0.21, 1.9], "600 K": [0.0016, 0.016, 0.16, 1.4], "900 K": [0.0012, 0.012, 0.12, 1.2]}}, "fermi_level_below_the_valence_band_top_eV": {"300 K": [-0.16, -0.1, -0.04, 0.03], "600 K": [-0.38, -0.26, -0.14, 0.0], "900 K": [-0.61, -0.43, -0.25, -0.06]}, "conductivity_mass_in_electron_masses": {"300 K": [3.6, 3.6, 3.6, 4.1], "600 K": [5.0, 5.0, 5.1, 5.6], "900 K": [6.2, 6.2, 6.3, 6.6]}, "seebeck_mass_in_electron_masses": {"300 K": [5.6, 5.6, 5.5, 4.7], "600 K": [4.9, 4.9, 4.9, 4.7], "900 K": [5.1, 5.1, 5.1, 5.2]}, "highest_power_factor_over_relaxation_time_1e10_W_per_m_K2_s": {"300 K": 12, "600 K": 20, "900 K": 28}, "doping_at_that_power_factor_per_cm3": {"300 K": 5e+20, "600 K": 1e+21, "900 K": 1e+21}, "seebeck_coefficient_at_that_power_factor_microvolt_per_K": {"300 K": 183, "600 K": 198, "900 K": 258}, "gap_of_these_bands_eV": 4.57}, "structure": {"cell": {"a": 26.535, "b": 2.957, "c": 6.245, "beta": 94.55}, "sites": [["Na", "4i", 0.0803, 0, 0.3849], ["Na", "4i", 0.1919, 0, 0.6006], ["Ti", "2a", 0, 0, 0], ["Ti", "4i", 0.2074, 0, 0.1077], ["Ti", "4i", 0.4034, 0, 0.1467], ["O", "4i", 0.0486, 0, 0.7784], ["O", "4i", 0.1351, 0, 0.0127], ["O", "4i", 0.282, 0, 0.1106], ["O", "4i", 0.2932, 0, 0.7004], ["O", "4i", 0.3768, 0, 0.3882], ["O", "4i", 0.4592, 0, 0.8703]], "relaxed_in": "r²SCAN", "starting_structure": "a calculated one from the Open Quantum Materials Database"}, "ground_state": {"method": "r²SCAN", "program": "dft", "energy_above_hull_meV_per_atom": 19, "magnetic_order": "none"}, "notes_on_the_results": {"notes": ["The bands are r²SCAN's, corrected by a fit to HSE06's own levels at 43 k-points. Near the edges the fit misses a point that is left out of it by about 7 meV, on average.", "The bands have a gap of 4.57 eV, against a gap of 3.36 eV in r²SCAN with spin–orbit coupling.", "The sums count the calculated bands' states within 1.2 eV of the band edges, with BoltzTraP2's limit on the Fermi function's argument (fd._FD_XMAX) set to 60. For the second set, our script finds the mean squared velocity at each energy in bins of 0.005 meV, on up to eight randomly shifted k-meshes.", "BoltzTraP2 interpolated the bands from 1,941 k-points that symmetry leaves distinct, and misses further points near the edges by about 1 meV. The crystal's lattice planes lie up to 13.2 Å apart, so each k-point near a band edge was put on a line of 16 across the zone, at right angles to those planes. As a check, the sums were repeated with lines of half as many, and with a Fourier series that is smoother from one line to the next, each time with other random shifts. That changes the given tables of Seebeck coefficients and conductivities by 3% or less, with a coefficient's size taken as at least 86 μV/K and at most 500.", "The highest power factor is sought among the dopings of 10¹⁷ to 10²¹ per cm³ that give the coefficient the carriers' own sign, and leave the Fermi level within 0.5 eV of the gap. At 600 and 900 K it is still rising at one of those limits.", "The remaining notes are on the crystal's structure and ground state.", "The crystal lies 19 meV per atom above another structure of this formula, one from the Materials Project in space group P-3."]}, "run_times": {"this_property": ["r²SCAN+SOC single point with band energies, 5 runs (21 atoms, 60 k-points): from 21 s (bands at 24 k-points) to 62 s (bands at 74 k-points) on 16 vCPUs, summing to 3.3 min.", "Gaussian-process model of a hybrid's correction to the bands, 3 runs: 2 to 3 s each on 4 vCPUs (AMD EPYC), summing to 7 s.", "HSE06+SOC single point with band energies, 5 runs (21 atoms, 36 k-points, bands at 6 k-points, light settings): 1.8 to 4.2 min each on 32 vCPUs (Intel Xeon), summing to 14 min.", "r²SCAN+SOC single point with band energies, 21 runs (21 atoms, 60 k-points): from 44 s (bands at 83 k-points) to 5.2 min (bands at 84 k-points) on 16 vCPUs (Intel Xeon), summing to 37 min.", "BoltzTraP2, band interpolation and Boltzmann transport, 3 runs (21 atoms, 23 bands): from 52 s (977 irreducible k-points) to 2.4 min (1,941 irreducible k-points) on 4 vCPUs (AMD EPYC), summing to 4.8 min.", "Together these used 19 vCPU-hours."]}}